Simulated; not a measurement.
{"formula": "Sr2AcPaAs4", "space_group": "P2/m", "property": "band gap", "method": {"name": "HSE06, without phonons or spin–orbit coupling, but for the values that name the coupling", "program": "dft", "known_error": "In our three tests on gaps that end in an empty f level, HSE06 without spin–orbit coupling lay 0 to 1.1 eV above the measured optical gap."}, "notes": ["The change that spin–orbit coupling makes to the gap is from HSE06 made self-consistent with it.", "Coordinates of k are in the reciprocal axes of the conventional cell.", "The remaining notes are on the crystal's structure and ground state.", "Few compounds of Pa have been made, so a missing competing phase is likelier than usual."], "values": {"band_gap_eV": 0.68, "gap_type": "indirect", "valence_top_at": "zone-boundary point k = (0.5, 0, −0.5)", "conduction_bottom_at": "Γ", "least_direct_gap_eV": 0.83, "least_direct_gap_at": "Γ", "band_gap_with_spin_orbit_eV": 0.63, "least_direct_gap_with_spin_orbit_eV": 0.69}, "structure": {"cell": {"a": 7.579, "b": 4.381, "c": 7.606, "beta": 109.33}, "sites": [["Sr", "1a", 0, 0, 0], ["Sr", "1f", 0, 0.5, 0.5], ["Ac", "1e", 0.5, 0.5, 0], ["Pa", "1g", 0.5, 0, 0.5], ["As", "2m", 0.2701, 0, 0.7301], ["As", "2n", 0.2785, 0.5, 0.2797]], "relaxed_in": "r²SCAN+rVV10", "starting_structure": "a calculated one from the Alexandria database"}, "ground_state": {"method": "r²SCAN+rVV10", "program": "dft", "energy_above_hull_meV_per_atom": 40, "band_gap_eV": 0.54, "band_gap_with_spin_orbit_eV": 0.49, "magnetic_order": "none"}, "notes_on_the_results": {"notes": ["The coupling changes the ground state's gap by at most a third, and on average narrows its direct gaps by under a third of the least one, so the bands are taken not to be inverted by it."]}, "run_times": {"this_property": ["HSE06 single point with band energies, 3 runs (8 atoms): from 4.0 min (54 k-points, bands at 6 k-points) to 5.0 min (45 k-points, bands at 7 k-points) on 16 vCPUs (Intel Xeon), summing to 13 min.", "HSE06+SOC single point with band energies (8 atoms, 45 k-points, bands at 1 k-point): 11 min on 32 vCPUs (Intel Xeon).", "Together these used 9.5 vCPU-hours."]}}